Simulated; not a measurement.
{"formula": "CaYIrAg", "space_group": "P4mm", "property": "Bader charges", "method": {"name": "r²SCAN, with Bader's analysis of the density", "program": "our DFT code", "known_error": "In our tests on over 100 crystals, our DFT code's and VASP's mean charges of an element differed by 0.01 e in the median, and by about 0.3 e at most, in perchlorates, where our DFT code's match a calculation with all the electrons."}, "notes": ["A Bader charge is not an oxidation state: in a salt it's usually smaller, and in an alloy it also counts how the atoms share the space.", "Our own script averages the atoms' charges, and gives any maximum of the density on a bond between two like atoms of a non-metal or metalloid to those atoms.", "Electrons between the atoms, as in an electride, count as an atom's unless the density has a maximum there.", "The values leave out spin–orbit coupling."], "caution": "The crystal's structure or ground state is in some doubt; see the notes after the results.", "structure": {"cell": {"a": 3.457, "c": 7.414}, "sites": [["Ca", "1a", 0, 0, 0], ["Y", "1a", 0, 0, 0.4499], ["Ir", "1b", 0.5, 0.5, 0.247], ["Ag", "1b", 0.5, 0.5, 0.7199]], "relaxed_in": "r²SCAN", "starting_structure": "a calculated one from the Alexandria database"}, "values": {"mean_charges_e": {"Ca": 1.33, "Y": 1.63, "Ir": -1.88, "Ag": -1.08}, "mean_basin_volumes_Å3": {"Ca": 13.8, "Y": 15.1, "Ir": 29.9, "Ag": 29.9}}, "ground_state": {"method": "r²SCAN", "program": "our DFT code", "energy_above_hull_meV_per_atom": 95, "magnetic_order": "ferromagnetic", "kind_of_order_is_decided_in_this_method": false}, "notes_on_the_results": {"notes": ["The remaining notes are on the crystal's structure and ground state.", "The magnetic order is undecided, since the lowest states are too close to rank with confidence. DFT often gives a metal weak moments that the real one lacks, so this one's may not be real."]}, "run_times": {"this_property": ["Our DFT code, r²SCAN single point with Bader charges (4 atoms, 2,352 k-points, spin-polarised): 2.1 min on 4 vCPUs (AMD EPYC)."]}}